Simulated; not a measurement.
{"formula": "Sc5ZrZn3", "space_group": "P6_3/mcm", "property": "orbital make-up of the electronic states", "method": {"name": "r²SCAN, with Löwdin's projections of the states", "program": "our DFT code", "known_error": "In our tests on 61 crystals, our DFT code and VASP agreed within 0.05 eV on a centre and 1 point on a share nine times in ten, but another choice of orbitals often changes a share by 10 to 60% of itself, and typically moves a centre by 0.1 eV, or by 0.3 for an early metal's d and 0.7 for a metal's p."}, "notes": ["Our DFT code projects the states on free atoms' orbitals, made orthogonal by Löwdin's method, and our own script averages over energy, so counts and shares are approximate.", "A shell's centre is the mean energy of the middle 80% of its filled states, over all its element's atoms, and its marks are the means around their 10% and 90% points. Its count includes its share of the bonds, so a formally empty shell has one too.", "In our tests against measurement (in arXiv:1505.05245 and arXiv:2007.11150), r²SCAN put the d states of Zn and Cd 1.6 to 3.2 eV too high.", "Energies are from the Fermi level, and states are counted down to −17 eV. A shell may have gaps between its marks, so its centre is a mean and needn't be a level. Weight in a distant band can pull a mark far out, and the centre too.", "Densities of states are of both spins, and are converged to about 5%, except beside narrow peaks and in dips. Those at the Fermi level are averaged over about 0.1 eV, so beside a steep edge they take in its tail.", "The rest of the states lies in shells that aren't named, such as most elements' outer s, or in no orbital, as between the atoms. Most metals' empty p shells aren't projected on, so their neighbours' counts and shares take in part of that weight.", "The d shell of Sc is wide enough to take in part of the neighbours' states, so its weight in the filled states and at the Fermi level can be too high.", "The remaining notes are on the crystal's structure and ground state.", "r²SCAN can give a metal moments that are too large, or that the real one lacks, and can choose the wrong order."], "caution": "The crystal's structure or ground state is in some doubt; see the notes after the results.", "values": {"filled_shells": {"Sc 3d": {"electrons_per_atom": 2.0, "centre_eV": -1.11, "lower_mark_eV": -3.6, "upper_mark_eV": -0.2}, "Zr 4d": {"electrons_per_atom": 3.4, "centre_eV": -1.21, "lower_mark_eV": -3.4, "upper_mark_eV": -0.3}, "Zn 3d": {"electrons_per_atom": 9.9, "centre_eV": -6.91, "lower_mark_eV": -7.0, "upper_mark_eV": -6.8}}, "states_at_the_fermi_level_per_eV_per_atom": 0.65, "mean_states_per_eV_per_atom_in_ranges_from_the_fermi_level": {"−1.5 to 0 eV": 0.95, "−0.3 to 0 eV": 0.81, "0 to 0.3 eV": 0.62, "0 to 1.5 eV": 0.93}, "shares_at_the_fermi_level_percent": {"Sc 3d": 55, "Zr 4d": 19, "Zn 3d": 1, "the rest": 25}, "states_at_the_fermi_level_per_eV_per_atom_of_its_element": {"Sc 3d": 0.64, "Zr 4d": 1.12, "Zn 3d": 0.012}}, "structure": {"cell": {"a": 8.242, "c": 6.223}, "sites": [["Sc", "4d", "1/3", "2/3", 0], ["Sc", "6g", 0.3292, 0, 0.25], ["Zr", "2b", 0, 0, 0], ["Zn", "6g", 0.6624, 0, 0.25]], "relaxed_in": "r²SCAN", "starting_structure": "a calculated one from the Alexandria database"}, "ground_state": {"method": "r²SCAN", "program": "our DFT code", "energy_above_hull_meV_per_atom": 60, "magnetic_order": "antiferromagnetic", "kind_of_order_is_decided_in_this_method": false}, "notes_on_the_results": {"notes": ["Within 1.5 eV of the Fermi level the density of states, per eV and atom and averaged over about 0.1 eV, is highest (1.62) at +0.60 eV. It stays above half of that from +0.33 to +1.08 eV. Within 1.5 eV of the Fermi level it is lowest (0.50) at the lower end of that range.", "The remaining notes are on the crystal's structure and ground state.", "The magnetic order is undecided, since the lowest states are too close to rank with confidence."]}, "run_times": {"this_property": ["Our DFT code, r²SCAN single point with density of states (36 atoms, 90 k-points, 440-point k-mesh for the density of states, spin-polarised): 14 min on 16 vCPUs (Intel Xeon)."]}}